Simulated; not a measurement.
{"formula": "La2MgPt2Al3", "space_group": "Cm", "property": "orbital make-up of the electronic states", "method": {"name": "r²SCAN, with Löwdin's projections of the states", "program": "our DFT code", "known_error": "In our tests on 61 crystals, our DFT code and VASP agreed within 0.05 eV on a centre and 1 point on a share nine times in ten, but another choice of orbitals often changes a share by 10 to 60% of itself, and typically moves a centre by 0.1 eV, or by 0.3 for an early metal's d and 0.7 for a metal's p."}, "notes": ["Our DFT code projects the states on free atoms' orbitals, made orthogonal by Löwdin's method, and our own script averages over energy, so counts and shares are approximate.", "A shell's centre is the mean energy of the middle 80% of its filled states, over all its element's atoms, and its marks are the means around their 10% and 90% points. Its count includes its share of the bonds, so a formally empty shell has one too.", "Energies are from the Fermi level, and states are counted down to −12 eV, or −17 for La 5d and Al 3p. A shell may have gaps between its marks, so its centre is a mean and needn't be a level. Weight in a distant band can pull a mark far out, and the centre too.", "Densities of states are of both spins, and are converged to about 5%, except beside narrow peaks and in dips. Those at the Fermi level are averaged over about 0.1 eV, so beside a steep edge they take in its tail.", "The rest of the states lies in shells that aren't named, such as most elements' outer s, or in no orbital, as between the atoms. Most metals' empty p shells aren't projected on, so their neighbours' counts and shares take in part of that weight.", "The d shell of La is wide enough to take in part of the neighbours' states, so its weight in the filled states and at the Fermi level can be too high.", "The f shell of La is empty in the free atom, so its count is mixed in from other states, and its weight in the filled states and at the Fermi level depends much on the projection.", "These states are calculated without spin–orbit coupling, which would split Pt 5d."], "structure": {"cell": {"a": 11.113, "b": 4.284, "c": 7.328, "beta": 89.78}, "sites": [["La", "2a", 0, 0, 0], ["La", "2a", 0.1158, 0, 0.5126], ["Mg", "2a", 0.3957, 0, 0.3154], ["Pt", "2a", 0.2719, 0, 0.0044], ["Pt", "2a", 0.8337, 0, 0.5207], ["Al", "2a", 0.3869, 0, 0.7058], ["Al", "2a", 0.7226, 0, 0.2027], ["Al", "2a", 0.7237, 0, 0.8241]], "relaxed_in": "r²SCAN", "starting_structure": "a calculated one from the Open Quantum Materials Database"}, "values": {"filled_shells": {"La 5d": {"electrons_per_atom": 2.2, "centre_eV": -2.14, "lower_mark_eV": -5.6, "upper_mark_eV": -0.2}, "La 4f": {"electrons_per_atom": 0.2, "centre_eV": -1.76, "lower_mark_eV": -4.4, "upper_mark_eV": -0.2}, "Pt 5d": {"electrons_per_atom": 9.0, "centre_eV": -3.9, "lower_mark_eV": -5.1, "upper_mark_eV": -2.5}, "Al 3p": {"electrons_per_atom": 2.2, "centre_eV": -2.71, "lower_mark_eV": -6.2, "upper_mark_eV": -0.4}}, "states_at_the_fermi_level_per_eV_per_atom": 0.79, "mean_states_per_eV_per_atom_in_ranges_from_the_fermi_level": {"−1.5 to 0 eV": 0.56, "−0.3 to 0 eV": 0.68, "0 to 0.3 eV": 0.57, "0 to 1.5 eV": 0.53}, "shares_at_the_fermi_level_percent": {"La 5d": 42, "Al 3p": 31, "Pt 5d": 7, "La 4f": 3, "the rest": 17}, "states_at_the_fermi_level_per_eV_per_atom_of_its_element": {"La 5d": 1.34, "La 4f": 0.092, "Pt 5d": 0.21, "Al 3p": 0.64}}, "ground_state": {"method": "r²SCAN", "program": "our DFT code", "energy_above_hull_meV_per_atom": 26, "magnetic_order": "none"}, "notes_on_the_results": {"notes": ["Within 1.5 eV of the Fermi level the density of states, per eV and atom and averaged over about 0.1 eV, is highest (0.93) at the upper end of that range. Within 1.5 eV of the Fermi level it is lowest (0.26) at +0.75 eV."]}, "run_times": {"this_property": ["Our DFT code, r²SCAN single point with density of states (8 atoms, 405 k-points, 2,601-point k-mesh for the density of states): 64 s on 16 vCPUs (AMD EPYC)."]}}